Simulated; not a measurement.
{"formula": "LiLa4Cd3", "space_group": "I4/mmm", "property": "Bader charges", "method": {"name": "r²SCAN, with Bader's analysis of the density", "program": "our DFT code", "known_error": "In our tests on over 100 crystals, our DFT code's and VASP's mean charges of an element differed by 0.01 e in the median, and by about 0.3 e at most, in perchlorates, where our DFT code's match a calculation with all the electrons."}, "notes": ["Sites are numbered by element in the order of the structure's list, and are given only where an element's atoms differ by 0.05 e or more.", "A Bader charge is not an oxidation state: in a salt it's usually smaller, and in an alloy it also counts how the atoms share the space.", "Our own script averages the atoms' charges, and gives any maximum of the density on a bond between two like atoms of a non-metal or metalloid to those atoms.", "Electrons between the atoms, as in an electride, count as an atom's unless the density has a maximum there."], "caution": "The crystal's structure or ground state is in some doubt; see the notes after the results.", "structure": {"cell": {"a": 5.553, "c": 15.703}, "sites": [["Li", "2a", 0, 0, 0], ["La", "8g", 0, 0.5, 0.1265], ["Cd", "2b", 0, 0, 0.5], ["Cd", "4e", 0, 0, 0.2487]], "relaxed_in": "r²SCAN", "starting_structure": "a calculated one from the Alexandria database"}, "values": {"mean_charges_e": {"Li": 0.83, "La": 0.94, "Cd": -1.53}, "charges_of_unlike_sites_e": {"Cd1": -1.86, "Cd2": -1.36}, "mean_basin_volumes_Å3": {"Li": 4.3, "La": 30.7, "Cd": 38.3}}, "ground_state": {"method": "r²SCAN", "program": "our DFT code", "energy_above_hull_meV_per_atom": 11, "magnetic_order": "ferromagnetic", "kind_of_order_is_decided_in_this_method": false}, "notes_on_the_results": {"notes": ["The remaining notes are on the crystal's structure and ground state.", "The magnetic order is undecided, since the lowest states are too close to rank with confidence. DFT often gives a metal weak moments that the real one lacks, so this one's may not be real."]}, "run_times": {"this_property": ["Our DFT code, r²SCAN single point with Bader charges (8 atoms, 392 k-points, spin-polarised): 82 s on 4 vCPUs (Intel Xeon)."]}}